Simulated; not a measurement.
{"formula": "SrSnO3", "space_group": "I4/mcm", "property": "infrared spectrum", "method": {"name": "r²SCAN, from the harmonic vibrations at Γ and the Born charges", "program": "dft", "known_error": "In our tests of r²SCAN on 200 measured infrared and Raman lines of 41 crystals, half of the frequencies were within 1.6% and nine in ten within 7%, soft ones worst, but no intensity was compared with a measurement."}, "notes": ["The lines are at their harmonic, transverse frequencies, and a negative one is imaginary. Stability away from Γ wasn't calculated. Only some are described one by one, mostly the strongest. Intensities are areas, averaged over directions and for a mole of the formula as it's written. A relative one has the largest as 100, and is null where symmetry forbids the line. Brackets give the direction of the field that is absorbed. Only the main shares of the kinetic energy are given. A line with no motion named may still stretch bonds.", "The values leave out spin–orbit coupling.", "The remaining notes are on the crystal's structure and ground state.", "A real form can lie above another if it is made at high pressure or temperature. DFT can also misrank two forms, as r²SCAN puts rutile above anatase, and hcp Co above bcc.", "The gap in r²SCAN is typically 20 to 30% too narrow, by our tests."], "caution": "Some of these results are doubtful; see the notes after them.", "values": {"infrared_active_lines": 8, "strongest_line_cm-1": null, "as_calculated_for_the_unstable_structure": {"strongest_line_cm-1": 653, "its_intensity_km_per_mol": 931, "total_intensity_km_per_mol": 3690, "highest_polar_longitudinal_frequency_cm-1": 751, "lines": [{"frequency_cm-1": -73, "symmetry": "Eg", "relative_intensity": null, "raman_active": true, "kinetic_energy": "O 90%"}, {"frequency_cm-1": 127, "symmetry": "Eu (⊥ c)", "relative_intensity": 36, "raman_active": false, "kinetic_energy": "Sr 62%, O 20%, Sn 17%"}, {"frequency_cm-1": 162, "symmetry": "A2u (∥ c)", "relative_intensity": 11, "raman_active": false, "kinetic_energy": "Sr 65%, Sn 26%"}, {"frequency_cm-1": 227, "symmetry": "Eu (⊥ c)", "relative_intensity": 26, "raman_active": false, "kinetic_energy": "O 82%"}, {"frequency_cm-1": 250, "symmetry": "Eu (⊥ c)", "relative_intensity": 39, "raman_active": false, "kinetic_energy": "Sn 63%, O 37%"}, {"frequency_cm-1": 273, "symmetry": "A2u (∥ c)", "relative_intensity": 78, "raman_active": false, "kinetic_energy": "O 78%, Sn 22%"}, {"frequency_cm-1": 308, "symmetry": "Eu (⊥ c)", "relative_intensity": 53, "raman_active": false, "kinetic_energy": "Sn 53%, O 47%"}, {"frequency_cm-1": 653, "symmetry": "Eu (⊥ c)", "relative_intensity": 100, "raman_active": false, "kinetic_energy": "O 95%", "motion": "stretches Sn–O"}, {"frequency_cm-1": 653, "symmetry": "A2u (∥ c)", "relative_intensity": 53, "raman_active": false, "kinetic_energy": "O 95%", "motion": "stretches Sn–O"}, {"frequency_cm-1": 772, "symmetry": "A2g", "relative_intensity": null, "raman_active": false, "kinetic_energy": "O 100%", "motion": "stretches Sn–O"}], "all_absorbing_lines_cm-1": [127, 162, 227, 250, 273, 308, 653, 653], "their_relative_intensities": [36, 11, 26, 39, 78, 53, 100, 53]}}, "structure": {"cell": {"a": 5.675, "c": 8.225}, "sites": [["Sr", "4b", 0, 0.5, 0.25], ["Sn", "4c", 0, 0, 0], ["O", "4a", 0, 0, 0.25], ["O", "8h", 0.1978, 0.6978, 0]], "relaxed_in": "r²SCAN", "starting_structure": "a calculated one from the Materials Project"}, "ground_state": {"method": "r²SCAN", "program": "dft", "energy_above_hull_meV_per_atom": 7, "magnetic_order": "none"}, "notes_on_the_results": {"notes": ["By symmetry, the optical modes are A1g + B1g + 2B2g + 3Eg, seen in Raman spectra alone; 3A2u + 5Eu, seen in infrared spectra alone; and A1u + 2A2g + B1u, seen in neither.", "No line or strength counts as a value, since the structure is unstable.", "The Born charges, as means over directions and each element's atoms, are 2.51 for Sr, 4.28 for Sn and −2.26 for O.", "An imaginary frequency means that in r²SCAN the crystal would distort along that vibration. Moving the atoms along the vibration at 73i cm⁻¹ would lower the space group to C2/c or C2/m, or further, depending on how its components are combined.", "The remaining notes are on the crystal's structure and ground state.", "The crystal lies 7 meV per atom above another structure of this formula, a measured one (COD 9014162) in space group Pnma."]}, "run_times": {"this_property": ["r²SCAN DFPT Γ-point phonons, permittivity and Born charges with their ground state (10 atoms, 5×5×5 k-mesh, 6×6×6 k-mesh for the field's response in a reduced basis): 2.5 min on 16 vCPUs (AMD EPYC)."]}}